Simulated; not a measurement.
{"property": "binding energies and charge levels of a defect pair", "host": "monoclinic HfO₂", "formula": "HfO2", "space_group": "P2_1/c", "defect": "Ca on a site of Hf next to Ta on a site of Hf", "symbol": "Ca_Hf–Ta_Hf", "method": "The defects' values and the gaps are calculated by DFT, and not measured. The main ones are the hybrid HSE06's, with PBE0's and r²SCAN's beside them where those were obtained. The program is the DFT code, a plane-wave PAW code, at 420 eV, with one mean-value k-point in each supercell. In every functional the cell is held at r²SCAN's lattice, and the host's sites and the distances between them are r²SCAN's. At each charge r²SCAN relaxed many starts in the small cell (sites, bonds made or broken, spins and random moves), and the best of those in the main cell. HSE06 then relaxed the best few at the charges that might be stable, with further starts where a carrier might settle on one atom. PBE0, whose gap is wider, relaxed HSE06's lowest states again. Charged cells have Kumagai and Oba's correction (Phys. Rev. B 89, 195205), by our own code, with the static permittivity. Band edges are the perfect crystal's in the same functional, a hybrid's from a coarse mesh plus r²SCAN's change to a fine one, and they aren't shifted to the measured gap. As a check of the size, r²SCAN's lowest structures were relaxed again in the large cell. There is no spin–orbit coupling, dispersion term or vibrational energy. Each run's spin is collinear and fixed. Open shells with no net spin were tried only on dangling bonds in a covalent crystal, or where some moments had turned over by themselves. Holes on separate anions were mostly tried only with parallel spins, so their net spin is undecided.", "known_error": "Against 60 measured levels of pairs, most of them in Si and none a deep one in an oxide, this method's HSE06 missed by 0.09 eV on average and by at most 0.42, so close levels or spins may be in the wrong order, and 14 of the 60 came out metastable or at or beyond a band's edge. Against 18 measured binding energies HSE06 missed by 0.21 eV on average and by at most 0.74, nearly always binding too strongly. Other functionals' values weren't checked against measurements. Levels in wide-gap oxides and nitrides are probably less sure, since they move with the share of exact exchange. The large cell moved about 95% of r²SCAN's levels and bindings by 0.09 eV or less, though it tends to move a layered host's further. Searching 61 defects again, with three times the random moves, found a lower state in HSE06 for 5 of them, by 0.2 to 0.5 eV, and at 7 of 183 stable charges.", "definitions": "The two parts are nearest neighbours of their kinds of site, and an interstitial lies beside its partner or on an atom beside it. A binding energy is the separate parts' energy less the pair's, so it's positive where they attract. At a fixed charge the parts share it in the cheapest way that their counted states allow, which may leave a hole (h⁺) or an electron (e⁻) to the crystal. At a given Fermi level each has its own stable charge, and electrons come and go at that level. A neutral defect is the lowest of its neutral state and its charged ones with their carriers given to the crystal, at the band's edge or self-trapped. Each charge has the lowest sites, shape and spin that were found for it, so a level may join states on unlike sites. Levels are thermodynamic. Stable charges, structures and unlabelled values are HSE06's. A level at or just beyond an edge is of a localised state, and may lie inside the real gap, above all where HSE06's is too narrow. Another functional's values are for the same charges, from its own valence band, and may lie outside its own gap. They're left out where no such state was obtained in it, or its lowest isn't counted. A state isn't counted if a carrier has over 30% of its weight spread on the far half of the atoms, so shallow, hydrogen-like levels are missing, and such a donor or acceptor shows as charged across the gap. Nor is one in which the host breaks down at an extreme charge, by joining its anions with more holes than the parts bring or by further atoms leaving their sites, though most that have a milder charge's shape do count, as do most pairs with v_O at +2. Such states weren't searched in full. A state's energy is its cell's less the perfect cell's, with its electrons exchanged at the valence band's top and no reservoir for its atoms. Its nearest atoms are in Å from its middle. An atom's moment is the spin in its share of the cell, which can be a neighbour's dangling bond's. A small v is a vacancy.", "notes_with_values_in_HSE06_unless_they_name_another_method": ["Some of these results are doubtful; see the notes after them."], "band_gap_eV": {"HSE06": 5.69, "PBE0": 6.45, "r2SCAN": 4.59}, "binding_energies": {"at_fixed_charge": [{"reaction": "Ca_Hf(0) + Ta_Hf(+1) → Ca_Hf–Ta_Hf(+1)", "binding_eV": {"HSE06": 0.12, "PBE0": 0.13, "r2SCAN": 0.12, "r2SCAN_in_the_large_cell": 0.13}}, {"reaction": "Ca_Hf(-2) + Ta_Hf(+1) → Ca_Hf–Ta_Hf(-1)", "binding_eV": {"HSE06": 0.61, "PBE0": 0.62, "r2SCAN": 0.59, "r2SCAN_in_the_large_cell": 0.59}}, {"reaction": "Ca_Hf(-2) + Ta_Hf(0) → Ca_Hf–Ta_Hf(-2)", "binding_eV": {"HSE06": 0.15, "PBE0": 0.15, "r2SCAN": 0.17, "r2SCAN_in_the_large_cell": 0.15}}, {"reaction": "Ca_Hf(-2) + Ta_Hf(-1) → Ca_Hf–Ta_Hf(-3)", "binding_eV": {"HSE06": -0.31, "PBE0": -0.31, "r2SCAN": -0.27, "r2SCAN_in_the_large_cell": -0.29}}], "by_fermi_level_in_HSE06": [{"fermi_level": "the host's own trapped hole's", "reaction": "Ca_Hf(0) + Ta_Hf(+1) → Ca_Hf–Ta_Hf(+1)", "doubt": "Undecided, since in HSE06 it would move by -0.5 eV with the rearranged states that aren't counted.", "binding_eV": {"HSE06": 0.12}}, {"fermi_level": "mid-gap", "reaction": "Ca_Hf(-2) + Ta_Hf(+1) → Ca_Hf–Ta_Hf(-1)", "binding_eV": {"HSE06": 0.61}}, {"fermi_level": "the conduction band's bottom", "reaction": "Ca_Hf(-2) + Ta_Hf(-1) → Ca_Hf–Ta_Hf(-3)", "binding_eV": {"HSE06": -0.31}}], "between_neutral_defects_in_HSE06": {"binding_eV": {"HSE06": 3.42}, "with_their_carriers_in_the_crystal": []}, "further_apart_in_r2SCAN": {"charge": -1, "about": "Some pairings beyond nearest neighbours, on the nearest pair's kinds of site, each relaxed once at its spin, with no search. A negative energy means that it's bound more strongly.", "pairings": [{"sites_apart_Å": 4.54, "energy_above_the_nearest_pair_eV": {"r2SCAN": 0.28}}]}}, "stable_charges_in_HSE06": [1, -1, -2, -3], "charge_transition_levels": [{"transition": "(+1/-1)", "above_valence_band_eV": {"HSE06": 0.97, "PBE0": 1.36, "r2SCAN": 0.16, "r2SCAN_in_the_large_cell": 0.18}, "below_conduction_band_in_HSE06_eV": 4.71}, {"transition": "(-1/-2)", "above_valence_band_eV": {"HSE06": 5.02, "PBE0": 5.41, "r2SCAN": 4.29, "r2SCAN_in_the_large_cell": 4.3}, "below_conduction_band_in_HSE06_eV": 0.67}, {"transition": "(-2/-3)", "above_valence_band_eV": {"HSE06": 5.64, "PBE0": 6.04, "r2SCAN": 4.78, "r2SCAN_in_the_large_cell": 4.79}, "below_conduction_band_in_HSE06_eV": 0.05}], "levels_of_metastable_charges_between": [{"transition": "(+1/0)", "above_valence_band_eV": {"HSE06": 1.26, "r2SCAN": 0.26}, "below_conduction_band_in_HSE06_eV": 4.43}, {"transition": "(0/-1)", "above_valence_band_eV": {"HSE06": 0.69, "r2SCAN": 0.07}, "below_conduction_band_in_HSE06_eV": 4.99}], "parts_alone": {"Ca_Hf": {"stable_charges_in_HSE06": [0, -2], "charge_transition_levels": [{"transition": "(0/-2)", "above_valence_band_eV": {"HSE06": 1.22, "PBE0": 1.6, "r2SCAN": 0.4, "r2SCAN_in_the_large_cell": 0.41}, "below_conduction_band_in_HSE06_eV": 4.47}], "levels_of_metastable_charges_between": [{"transition": "(0/-1)", "above_valence_band_eV": {"HSE06": 1.55, "PBE0": 1.93, "r2SCAN": 0.52, "r2SCAN_in_the_large_cell": 0.55}, "below_conduction_band_in_HSE06_eV": 4.13}, {"transition": "(-1/-2)", "above_valence_band_eV": {"HSE06": 0.89, "PBE0": 1.27, "r2SCAN": 0.27, "r2SCAN_in_the_large_cell": 0.26}, "below_conduction_band_in_HSE06_eV": 4.8}]}, "Ta_Hf": {"stable_charges_in_HSE06": [1, 0, -1], "charge_transition_levels": [{"transition": "(+1/0)", "above_valence_band_eV": {"HSE06": 4.55, "PBE0": 4.95, "r2SCAN": 3.86, "r2SCAN_in_the_large_cell": 3.86}, "below_conduction_band_in_HSE06_eV": 1.13}, {"transition": "(0/-1)", "above_valence_band_eV": {"HSE06": 5.18, "PBE0": 5.58, "r2SCAN": 4.34, "r2SCAN_in_the_large_cell": 4.34}, "below_conduction_band_in_HSE06_eV": 0.51}]}}, "states": [{"method": "HSE06", "charge": 1, "stable_for_fermi_levels_eV": [0.0, 0.97], "net_spin_μB": 0, "structure": "One O lies between the sites, with 1 O at 1.45 Å, 2 Hf at 2.21 to 2.64 Å and 1 Ca at 2.26 Å. One Ca lies on a 7-fold site of Hf, with 7 O at 2.19 to 2.36 Å. One Ta lies on a 7-fold site of Hf, with 7 O at 1.95 to 2.23 Å. A 3-fold site of O is empty, 1.24 Å from the O, 2.15 Å from the Ca and 5.35 Å from the Ta.", "energy_eV": {"HSE06": 19698.493}, "of_which_Kumagai_Oba_correction_eV": -0.117, "nearest_atoms": ["O 1.10 1.61 0.67", "Ca -0.02 -0.28 0.13", "Ta -2.25 -2.71 -0.26", "O 1.03 0.81 1.88", "O -3.40 -1.30 0.42", "O -3.86 -3.81 -0.54", "O -0.81 -1.77 -1.29", "O -1.62 -4.18 1.06", "O -3.02 -2.05 -2.09", "O -1.23 -1.79 1.37", "Hf 2.96 2.49 -0.14", "O 1.91 -1.24 0.49", "O -1.18 -4.27 -1.45", "Hf 0.34 2.10 -2.58", "O -1.04 0.97 -1.54", "O 2.09 2.99 -2.00", "O -1.63 1.04 1.25", "O 1.80 4.09 0.41", "Hf -0.46 2.09 2.74", "O 3.64 0.97 1.16", "O 1.57 0.53 -3.08", "O 1.26 3.19 3.08", "O -0.61 3.57 -1.25", "O 3.95 0.92 -1.43"], "next_state_found": {"method": "HSE06", "higher_by_eV": {"HSE06": 0.11}, "net_spin_μB": 0, "structure": "One O lies between the sites, with 1 O at 1.45 Å, 2 Hf at 2.25 to 2.54 Å and 1 Ca at 2.29 Å. One Ca lies on a 7-fold site of Hf, with 7 O at 2.20 to 2.36 Å. One Ta lies on a 7-fold site of Hf, with 7 O at 1.93 to 2.19 Å. A 3-fold site of O is empty, 1.35 Å from the O, 2.16 Å from the Ca and 3.81 Å from the Ta."}}, {"method": "HSE06", "charge": 0, "stable_for_fermi_levels_eV": null, "net_spin_μB": 1, "structure": "One Ca lies on a 7-fold site of Hf, with 7 O at 2.25 to 2.37 Å. One Ta lies on a 7-fold site of Hf, with 7 O at 1.87 to 2.23 Å. Those two atoms are 3.94 Å apart. Its largest moments, in μB, are 0.60 on O and 0.36 on O.", "energy_eV": {"HSE06": 19699.749}, "of_which_Kumagai_Oba_correction_eV": 0}, {"method": "HSE06", "charge": -1, "stable_for_fermi_levels_eV": [0.97, 5.02], "net_spin_μB": 0, "structure": "One Ca lies on a 7-fold site of Hf, with 7 O at 2.19 to 2.40 Å. One Ta lies on a 7-fold site of Hf, with 7 O at 1.89 to 2.23 Å. Those two atoms are 3.29 Å apart.", "energy_eV": {"HSE06": 19700.442}, "of_which_Kumagai_Oba_correction_eV": 0.288, "nearest_atoms": ["Ca -1.21 0.20 -1.09", "Ta 1.21 -0.20 1.09", "O -0.33 0.89 0.99", "O 0.69 -0.84 -0.67", "O 0.09 -1.65 1.79", "O 1.91 1.25 2.47", "O 2.89 -1.26 0.19", "O -0.02 1.90 -1.82", "O 2.34 -1.19 2.70", "O 2.32 1.34 -0.08", "O -1.95 -1.32 -2.60", "O -2.84 1.44 0.01", "O -2.39 -1.39 0.17", "O -2.43 1.37 -2.80"], "next_state_found": {"method": "HSE06", "higher_by_eV": {"HSE06": 0.03}, "net_spin_μB": 0, "structure": "One Ca lies on a 7-fold site of Hf, with 7 O at 2.18 to 2.37 Å. One Ta lies on a 7-fold site of Hf, with 7 O at 1.86 to 2.23 Å. Those two atoms are 3.95 Å apart."}}, {"method": "HSE06", "charge": -2, "stable_for_fermi_levels_eV": [5.02, 5.64], "net_spin_μB": 1, "structure": "One Ca lies on a 7-fold site of Hf, with 7 O at 2.20 to 2.42 Å. One Ta lies on a 7-fold site of Hf, with 7 O at 1.96 to 2.25 Å. Those two atoms are 3.28 Å apart. Its largest moments, in μB, are 0.65 on Ta.", "energy_eV": {"HSE06": 19705.458}, "of_which_Kumagai_Oba_correction_eV": 0.756, "nearest_atoms": ["Ca -1.23 -0.20 -1.07", "Ta 1.23 0.20 1.07", "O 0.71 0.80 -0.72", "O -0.42 -0.91 1.00", "O 0.05 1.67 1.83", "O 1.87 -1.29 2.52", "O -0.05 -1.90 -1.83", "O 2.34 1.20 2.71", "O 2.32 -1.38 -0.09", "O 2.94 1.31 0.12", "O -1.97 1.31 -2.59", "O -2.91 -1.44 0.00", "O -2.43 1.40 0.17", "O -2.45 -1.37 -2.80"], "next_state_found": {"method": "HSE06", "higher_by_eV": {"HSE06": 0.04}, "net_spin_μB": 1, "structure": "One Ca lies on a 7-fold site of Hf, with 7 O at 2.20 to 2.41 Å. One Ta lies on a 7-fold site of Hf, with 7 O at 1.92 to 2.28 Å. Those two atoms are 3.89 Å apart. Its largest moments, in μB, are 0.66 on Ta."}}, {"method": "HSE06", "charge": -3, "stable_for_fermi_levels_eV": [5.64, 5.69], "net_spin_μB": 2, "structure": "One Ca lies on a 7-fold site of Hf, with 7 O at 2.18 to 2.44 Å. One Ta lies on a 7-fold site of Hf, with 7 O at 2.03 to 2.27 Å. Those two atoms are 3.31 Å apart. Its largest moments, in μB, are 1.19 on Ta.", "energy_eV": {"HSE06": 19711.094}, "of_which_Kumagai_Oba_correction_eV": 1.395, "nearest_atoms": ["Ca -1.25 -0.19 -1.07", "Ta 1.25 0.19 1.07", "O 0.62 0.88 -0.74", "O -0.46 -0.93 0.97", "O -0.01 1.73 1.81", "O -0.08 -1.89 -1.85", "O 1.83 -1.35 2.56", "O 2.29 -1.41 -0.12", "O 2.37 1.24 2.73", "O 2.95 1.31 0.07", "O -2.01 1.32 -2.61", "O -2.48 1.40 0.15", "O -2.96 -1.43 -0.02", "O -2.49 -1.36 -2.81"], "next_state_found": {"method": "HSE06", "higher_by_eV": {"HSE06": 0.07}, "net_spin_μB": 2, "structure": "One Ca lies on a 7-fold site of Hf, with 7 O at 2.19 to 2.39 Å. One Ta lies on a 7-fold site of Hf, with 7 O at 2.00 to 2.28 Å. Those two atoms are 4.00 Å apart. Its largest moments, in μB, are 1.20 on Ta."}}, {"method": "HSE06", "charge": -4, "stable_for_fermi_levels_eV": null, "net_spin_μB": 1, "structure": "One Ca lies on a 7-fold site of Hf, with 7 O at 2.19 to 2.39 Å. One Ta lies on a 7-fold site of Hf, with 7 O at 2.05 to 2.34 Å. Those two atoms are 4.09 Å apart. Its largest moments, in μB, are 0.78 on Ta.", "energy_eV": {"HSE06": 19717.335}, "of_which_Kumagai_Oba_correction_eV": 2.144}, {"method": "HSE06", "charge": -5, "stable_for_fermi_levels_eV": null, "net_spin_μB": 0, "structure": "One Ca lies on a 7-fold site of Hf, with 7 O at 2.20 to 2.41 Å. One Ta lies 0.35 Å from a 7-fold site of Hf, with 7 O at 2.02 to 2.64 Å and 1 Hf at 2.71 Å. Those two atoms are 4.01 Å apart.", "energy_eV": {"HSE06": 19723.582}, "of_which_Kumagai_Oba_correction_eV": 3.115}], "search": {"charges_tried": [-5, -4, -3, -2, -1, 0, 1, 2], "r2SCAN_relaxations_in_the_small_cell": 430, "r2SCAN_relaxations_in_the_main_cell": 48, "HSE06_relaxations": 42}, "host_crystal": {"lattice": "relaxed in r²SCAN", "primitive_cell_Å": ["5.1140 0.0000 -0.0063", "0.0000 5.1815 0.0000", "-0.8642 0.0000 5.2243"], "atoms_Å": ["Hf 0.8923 0.2168 1.5230", "Hf 3.3574 4.9648 3.6950", "Hf 3.7896 2.8075 1.0828", "Hf 0.4602 2.3740 4.1351", "O -0.1845 3.8465 2.7241", "O 4.4343 1.3350 2.4938", "O 4.0022 1.2557 5.1060", "O 0.2476 3.9258 0.1120", "O 1.6318 0.8613 3.4243", "O 2.6180 4.3202 1.7937", "O 2.1859 3.4521 4.4058", "O 2.0639 1.7294 0.8121"], "static_permittivity_in_r2SCAN_xx_yy_zz": [19.8, 18.3, 15.0], "supercells": {"small": {"atoms": 96, "nearest_image_Å": 10.6}, "main": {"atoms": 144, "nearest_image_Å": 12.4, "matrix": [[-1, 2, -1], [1, 2, 1], [2, -1, -1]], "k_point": [0.23, -0.23, -0.208]}, "large": {"atoms": 288, "nearest_image_Å": 15.9}}}, "notes_on_the_results": {"notes_with_values_in_HSE06_unless_they_name_another_method": ["Ca_Hf–Ta_Hf(+1) has more of the host's atoms off their sites than at -1, so its further carriers may be held by the rearranged host as much as by the defect.", "Ca_Hf–Ta_Hf(+2) has a state in which atoms of the host have joined or left their sites to take the further holes, which isn't counted. It would lie under the less positive charges for a Fermi level below 0.61 eV.", "Ca_Hf(0) has more of the host's atoms off their sites than at -2, so its further carriers may be held by the rearranged host as much as by the defect.", "Ca_Hf(+1) has a state in which atoms of the host have joined or left their sites to take the further holes, which isn't counted. It would lie under the less positive charges for a Fermi level below 0.74 eV.", "Ca_Hf(+2) has a state in which atoms of the host have joined or left their sites to take the further holes, which isn't counted. It would lie under the less positive charges for a Fermi level below 0.63 eV.", "In HSE06 the host traps a hole by itself, 0.10 eV from the band's edge, so a further one that a defect holds no more than 0.05 eV deeper isn't counted."]}, "run_times": ["search of many r²SCAN relaxations, four at a time, in the small cell, 12 runs (96 atoms): 1,890 to 3,840 s each on 16 vCPUs (AMD EPYC, Intel Xeon).", "r²SCAN relaxation, in the main cell, 50 runs: 53 to 915 s each on 8 vCPUs (AMD EPYC, Intel Xeon).", "HSE06 band edges, in the primitive cell (12 atoms): 17 s on 32 vCPUs (AMD EPYC).", "r²SCAN band edges, in the primitive cell, 2 runs (12 atoms): 8 to 42 s each on 32 vCPUs (AMD EPYC).", "HSE06 relaxation, in the main cell, 43 runs: 7 to 47 s each on one H100.", "r²SCAN relaxation, in the large cell: 94 s on 32 vCPUs (AMD EPYC).", "r²SCAN relaxation, in the large cell, 5 runs: 7 to 21 s each on one H100.", "PBE0 relaxation, in the main cell, 6 runs: 7 to 15 s each on one H100.", "PBE0 band edges, in the primitive cell (12 atoms): 15 s on 32 vCPUs (AMD EPYC)."]}